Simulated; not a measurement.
{"formula": "UCuPO", "space_group": "P4/nmm", "property": "band gap", "method": {"name": "HSE06, without phonons or spin–orbit coupling", "program": "dft", "known_error": "In our tests HSE06 left no gap in two magnets that are measured to have one of about 1 eV or more."}, "notes": ["The calculation keeps the crystal's symmetry, so it could miss a gap that needs orbitals or charges to order, or atoms to pair.", "The remaining notes are on the crystal's structure and ground state.", "A partly filled 5f shell has several states in r²SCAN, and a calculation can end in one that is up to 0.1 eV per atom above the lowest, with another gap and another ranking of the magnetic orders.", "The ground state's moments on uranium are the spins alone, without the orbital moments that spin–orbit coupling brings. The real moments on uranium, and their order, may be quite different, or they may vanish.", "r²SCAN puts the filled 5f levels of uranium too high and the empty ones too low, so the real gap may be much wider than r²SCAN's.", "r²SCAN can choose the wrong magnetic order, or give one to a crystal that really has none."], "caution": "Some of these results are doubtful; see the notes after them.", "structure": {"origin_choice": 2, "cell": {"a": 3.787, "c": 8.282}, "sites": [["U", "2c", 0.25, 0.25, 0.3355], ["Cu", "2a", 0.75, 0.25, 0], ["P", "2c", 0.25, 0.25, 0.8282], ["O", "2b", 0.75, 0.25, 0.5]], "relaxed_in": "r²SCAN", "starting_structure": "a measured one from the Crystallography Open Database"}, "values": {"band_gap_eV": 0.0}, "ground_state": {"method": "r²SCAN", "program": "dft", "energy_above_hull_meV_per_atom": 0, "band_gap_eV": 0.17, "band_gap_with_spin_orbit_eV": 0.0, "magnetic_order": "antiferromagnetic"}, "notes_on_the_results": {"notes": ["HSE06 closes the semilocal gap, though in our runs on magnetic salts it nearly always widened so narrow a gap, so its electrons may have settled in another state.", "The valence and conduction bands overlap, by at least 0.34 eV."]}, "run_times": {"this_property": ["HSE06 single point with band energies, 4 runs (8 atoms, 64 k-points, bands at 2 k-points, spin-polarised): 62 s to 11 min each on 16 vCPUs (AMD EPYC), summing to 22 min.", "PBEsol+U single point, 4 runs (8 atoms, 18 k-points, spin-polarised): 9 to 25 s each on 4 vCPUs (AMD EPYC), summing to 56 s.", "PBEsol+U search for the lowest filling of the orbitals (8 atoms, 18 k-points, spin-polarised, light settings): 33 s on 4 vCPUs (AMD EPYC).", "Together these used 5.9 vCPU-hours."]}}